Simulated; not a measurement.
{"series": "Permittivity and gap: rutile TiO₂ with 2 Al for Ti and 1 O vacancy in 8 formula units, in the lowest arrangement found, as a (110) film strained towards the lattice of RuO₂", "what_changes": "the share of the misfit", "about": "These values are gathered from the members' own records, and the series may have further members that aren't given here. A pair of members is compared in the methods that have both. The methods disagree on it if two put it in opposite orders, each by more than any stated margin, and it's otherwise too close to tell if one is within that margin. Signs are counted likewise. A percentage is null where the mean size is within the margin. Agreement between methods doesn't show that they're right.", "quantities": [{"quantity": "1000 over the static permittivity normal to the film", "methods_and_checks": ["DFT in VASP at 0 K, in small ordered cells, from structures that the learned potential PET-MAD proposed. Each functional has its own relaxations. A ferroelectric cell's permittivity is that of one frozen domain. So a dopant or strain that makes it more polar can lower it here, and yet raise it at room temperature, by bringing the Curie point nearer. No such permittivity has a check against measurements. Of the checks against measurements that bear on such cells, r²SCAN+rVV10 passed 1 and missed 4, as the members' records say. It missed the check of changes with doping and alloying. A doped cell is one arrangement in one shape of cell, either of which can decide the sign of a change. Undoped rutile TiO₂ is much too soft here. Its permittivity in r²SCAN+rVV10 is about 270 along a and 440 along c, against a measured 90 and 167 at room temperature, and 115 and 251 at 4 K (Samara and Peercy). So it probably turns polar too readily with strain or dopants. In PBEsol even the stress-free crystal distorts, by its vibration at (½, ½, ¼), which the real one doesn't."], "members": [{"member": "0%", "note": "As the cell repeats, its added Al atoms form endless sheets of sites under 4.7 Å apart. By formal charges, its ions' shifts give a polarisation in µC/cm² of 12.4 in r²SCAN+rVV10, 13.7 in PBEsol and 11.5 in the LDA.", "r²SCAN+rVV10": 32.6, "PBEsol": 34.7, "LDA": 28.7}, {"member": "50%", "note": "As the cell repeats, its added Al atoms form endless sheets of sites under 4.7 Å apart. By formal charges, its ions' shifts give a polarisation in µC/cm² of 13.7 in r²SCAN+rVV10, 15.1 in PBEsol and 12.9 in the LDA. Since the film keeps the shear of its dopants' order, lengths in its plane differ by up to 1.5% in r²SCAN+rVV10 from those of an unsheared film on that electrode, whose permittivity could differ by tens of percent. Its own record lists a doubt.", "r²SCAN+rVV10": 31.6, "PBEsol": 33.4, "LDA": 29.3}, {"member": "100%", "note": "As the cell repeats, its added Al atoms form endless sheets of sites under 4.7 Å apart. By formal charges, its ions' shifts give a polarisation in µC/cm² of 17.8 in r²SCAN+rVV10, 18.8 in PBEsol and 17 in the LDA. Since the film keeps the shear of its dopants' order, lengths in its plane differ by up to 1.5% in r²SCAN+rVV10 from those of an unsheared film on that electrode, whose permittivity could differ by tens of percent. Its own record lists a doubt.", "r²SCAN+rVV10": 31.6, "PBEsol": 33.0, "LDA": 30.3}], "agreement": {"margin": 0.5, "all methods": {"on_each_member's_sign": {"agree": 3, "disagree": 0}, "on_each_pair's_order": {"agree": 0, "disagree": 2, "too_close_to_tell": 1}}, "PBEsol against r²SCAN+rVV10": {"on_each_member's_sign": {"agree": 3, "disagree": 0}, "on_each_pair's_order": {"agree": 2, "disagree": 0, "too_close_to_tell": 1}, "mean_difference": 1.77, "mean_absolute_difference_as_percent_of_the_mean_size": 5.5, "mean_absolute_difference_in_changes_between_members_as_percent_of_their_mean_size": 70.0}, "LDA against r²SCAN+rVV10": {"on_each_member's_sign": {"agree": 3, "disagree": 0}, "on_each_pair's_order": {"agree": 0, "disagree": 2, "too_close_to_tell": 1}, "mean_difference": -2.5, "mean_absolute_difference_as_percent_of_the_mean_size": 7.8, "mean_absolute_difference_in_changes_between_members_as_percent_of_their_mean_size": 260.0}}}, {"quantity": "1000 over the mean static permittivity", "methods_and_checks": ["DFT in VASP at 0 K, in small ordered cells, from structures that the learned potential PET-MAD proposed. Each functional has its own relaxations. A ferroelectric cell's permittivity is that of one frozen domain. So a dopant or strain that makes it more polar can lower it here, and yet raise it at room temperature, by bringing the Curie point nearer. No such permittivity has a check against measurements. Of the checks against measurements that bear on such cells, r²SCAN+rVV10 passed 1 and missed 4, as the members' records say. It missed the check of changes with doping and alloying. A doped cell is one arrangement in one shape of cell, either of which can decide the sign of a change. Undoped rutile TiO₂ is much too soft here. Its permittivity in r²SCAN+rVV10 is about 270 along a and 440 along c, against a measured 90 and 167 at room temperature, and 115 and 251 at 4 K (Samara and Peercy). So it probably turns polar too readily with strain or dopants. In PBEsol even the stress-free crystal distorts, by its vibration at (½, ½, ¼), which the real one doesn't."], "members": [{"member": "0%", "note": "As the cell repeats, its added Al atoms form endless sheets of sites under 4.7 Å apart. By formal charges, its ions' shifts give a polarisation in µC/cm² of 12.4 in r²SCAN+rVV10, 13.7 in PBEsol and 11.5 in the LDA.", "r²SCAN+rVV10": 23.8, "PBEsol": 22.0, "LDA": 23.1}, {"member": "50%", "note": "As the cell repeats, its added Al atoms form endless sheets of sites under 4.7 Å apart. By formal charges, its ions' shifts give a polarisation in µC/cm² of 13.7 in r²SCAN+rVV10, 15.1 in PBEsol and 12.9 in the LDA. Since the film keeps the shear of its dopants' order, lengths in its plane differ by up to 1.5% in r²SCAN+rVV10 from those of an unsheared film on that electrode, whose permittivity could differ by tens of percent. Its own record lists a doubt.", "r²SCAN+rVV10": 19.7, "PBEsol": 18.9, "LDA": 19.1}, {"member": "100%", "note": "As the cell repeats, its added Al atoms form endless sheets of sites under 4.7 Å apart. By formal charges, its ions' shifts give a polarisation in µC/cm² of 17.8 in r²SCAN+rVV10, 18.8 in PBEsol and 17 in the LDA. Since the film keeps the shear of its dopants' order, lengths in its plane differ by up to 1.5% in r²SCAN+rVV10 from those of an unsheared film on that electrode, whose permittivity could differ by tens of percent. Its own record lists a doubt.", "r²SCAN+rVV10": 23.7, "PBEsol": 23.3, "LDA": 21.5}], "agreement": {"margin": 0.4, "all methods": {"on_each_member's_sign": {"agree": 3, "disagree": 0}, "on_each_pair's_order": {"agree": 2, "disagree": 1}}, "PBEsol against r²SCAN+rVV10": {"on_each_member's_sign": {"agree": 3, "disagree": 0}, "on_each_pair's_order": {"agree": 2, "disagree": 0, "too_close_to_tell": 1}, "mean_difference": -1.0, "mean_absolute_difference_as_percent_of_the_mean_size": 4.5, "mean_absolute_difference_in_changes_between_members_as_percent_of_their_mean_size": 34.1}, "LDA against r²SCAN+rVV10": {"on_each_member's_sign": {"agree": 3, "disagree": 0}, "on_each_pair's_order": {"agree": 2, "disagree": 0, "too_close_to_tell": 1}, "mean_difference": -1.17, "mean_absolute_difference_as_percent_of_the_mean_size": 5.2, "mean_absolute_difference_in_changes_between_members_as_percent_of_their_mean_size": 39.0}}}, {"quantity": "the permittivity between fields of ±1 MV/cm normal to the film", "methods_and_checks": ["DFT in VASP at 0 K, in small ordered cells, from structures that the learned potential PET-MAD proposed. Each functional has its own relaxations. Of the checks against measurements that bear on such cells, r²SCAN+rVV10 passed none and missed 1, as the members' records say. A doped cell is one arrangement in one shape of cell, either of which can decide the sign of a change."], "members": [{"member": "0%", "note": "As the cell repeats, its added Al atoms form endless sheets of sites under 4.7 Å apart.", "r²SCAN+rVV10": 31.2, "PBEsol": 28.9, "LDA": 35.8}, {"member": "50%", "note": "As the cell repeats, its added Al atoms form endless sheets of sites under 4.7 Å apart. Since the film keeps the shear of its dopants' order, lengths in its plane differ by up to 1.5% in r²SCAN+rVV10 from those of an unsheared film on that electrode, whose permittivity could differ by tens of percent. Its own record lists a doubt.", "r²SCAN+rVV10": 32.0, "PBEsol": 30.1, "LDA": 34.6}, {"member": "100%", "note": "As the cell repeats, its added Al atoms form endless sheets of sites under 4.7 Å apart. Since the film keeps the shear of its dopants' order, lengths in its plane differ by up to 1.5% in r²SCAN+rVV10 from those of an unsheared film on that electrode, whose permittivity could differ by tens of percent. Its own record lists a doubt.", "r²SCAN+rVV10": 31.8, "PBEsol": 30.4, "LDA": 33.3}], "agreement": {"margin": 0.9, "all methods": {"on_each_member's_sign": {"agree": 3, "disagree": 0}, "on_each_pair's_order": {"agree": 0, "disagree": 2, "too_close_to_tell": 1}}, "PBEsol against r²SCAN+rVV10": {"on_each_member's_sign": {"agree": 3, "disagree": 0}, "on_each_pair's_order": {"agree": 0, "disagree": 0, "too_close_to_tell": 3}, "mean_difference": -1.87, "mean_absolute_difference_as_percent_of_the_mean_size": 5.9, "mean_absolute_difference_in_changes_between_members_as_percent_of_their_mean_size": null}, "LDA against r²SCAN+rVV10": {"on_each_member's_sign": {"agree": 3, "disagree": 0}, "on_each_pair's_order": {"agree": 0, "disagree": 0, "too_close_to_tell": 3}, "mean_difference": 2.9, "mean_absolute_difference_as_percent_of_the_mean_size": 9.2, "mean_absolute_difference_in_changes_between_members_as_percent_of_their_mean_size": null}}}, {"quantity": "the gap, in eV", "methods_and_checks": ["DFT in VASP at 0 K, in small ordered cells, from structures that the learned potential PET-MAD proposed. Each functional has its own relaxations, but for the hybrids and any G₀W₀, which are on the r²SCAN+rVV10 structures. Of the checks against measurements that bear on such cells, HSE06 passed 1 and missed none, as the members' records say. A doped cell is one arrangement in one shape of cell, either of which can decide the sign of a change."], "members": [{"member": "0%", "note": "As the cell repeats, its added Al atoms form endless sheets of sites under 4.7 Å apart.", "r²SCAN+rVV10": 2.57, "PBEsol": 2.17, "LDA": 2.14, "HSE06": 3.8, "dielectric-dependent hybrid": 3.78}, {"member": "50%", "note": "As the cell repeats, its added Al atoms form endless sheets of sites under 4.7 Å apart. Since the film keeps the shear of its dopants' order, lengths in its plane differ by up to 1.5% in r²SCAN+rVV10 from those of an unsheared film on that electrode, whose permittivity could differ by tens of percent. Its own record lists a doubt.", "r²SCAN+rVV10": 2.58, "PBEsol": 2.21, "LDA": 2.17, "HSE06": 3.85, "dielectric-dependent hybrid": 3.82}, {"member": "100%", "note": "As the cell repeats, its added Al atoms form endless sheets of sites under 4.7 Å apart. Since the film keeps the shear of its dopants' order, lengths in its plane differ by up to 1.5% in r²SCAN+rVV10 from those of an unsheared film on that electrode, whose permittivity could differ by tens of percent. Its own record lists a doubt.", "r²SCAN+rVV10": 2.56, "PBEsol": 2.19, "LDA": 2.17, "HSE06": 3.81, "dielectric-dependent hybrid": 3.78}], "agreement": {"margin": 0.02, "all methods": {"on_each_member's_sign": {"agree": 3, "disagree": 0}, "on_each_pair's_order": {"agree": 0, "disagree": 0, "too_close_to_tell": 3}}, "PBEsol against r²SCAN+rVV10": {"on_each_member's_sign": {"agree": 3, "disagree": 0}, "on_each_pair's_order": {"agree": 0, "disagree": 0, "too_close_to_tell": 3}, "mean_difference": -0.38, "mean_absolute_difference_as_percent_of_the_mean_size": 14.8, "mean_absolute_difference_in_changes_between_members_as_percent_of_their_mean_size": null}, "LDA against r²SCAN+rVV10": {"on_each_member's_sign": {"agree": 3, "disagree": 0}, "on_each_pair's_order": {"agree": 0, "disagree": 0, "too_close_to_tell": 3}, "mean_difference": -0.41, "mean_absolute_difference_as_percent_of_the_mean_size": 16.0, "mean_absolute_difference_in_changes_between_members_as_percent_of_their_mean_size": null}, "HSE06 against r²SCAN+rVV10": {"on_each_member's_sign": {"agree": 3, "disagree": 0}, "on_each_pair's_order": {"agree": 0, "disagree": 0, "too_close_to_tell": 3}, "mean_difference": 1.25, "mean_absolute_difference_as_percent_of_the_mean_size": 48.6, "mean_absolute_difference_in_changes_between_members_as_percent_of_their_mean_size": null}, "dielectric-dependent hybrid against r²SCAN+rVV10": {"on_each_member's_sign": {"agree": 3, "disagree": 0}, "on_each_pair's_order": {"agree": 0, "disagree": 0, "too_close_to_tell": 3}, "mean_difference": 1.22, "mean_absolute_difference_as_percent_of_the_mean_size": 47.6, "mean_absolute_difference_in_changes_between_members_as_percent_of_their_mean_size": null}}}]}